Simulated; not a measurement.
{"formula": "Ca4Au3Ge", "space_group": "I4/mmm", "property": "Mössbauer parameters", "of": {"nucleus": "197Au"}, "method": {"name": "r²SCAN", "program": "dft", "known_error": "Those of linear gold(I) were 11 to 38% too small, and those of square-planar gold(III) up to 1.9 mm/s off, most of all where the measured one is near zero."}, "notes": ["Spin–orbit coupling is left out, which can move the gradients at and beside Au. In our tests it moved some heavy elements' by next to nothing, and Bi's in Bi₂Se₃ by over half.", "The line was fitted to shifts from −1.47 to +2.45 mm/s, so one outside that range may be further off."], "caution": "Some of these results are doubtful; see the notes after them.", "structure": {"cell": {"a": 5.149, "c": 14.224}, "sites": [["Ca", "8g", 0, 0.5, 0.1228], ["Au", "2a", 0, 0, 0], ["Au", "4e", 0, 0, 0.2504], ["Ge", "2b", 0, 0, 0.5]], "relaxed_in": "r²SCAN", "starting_structure": "a calculated one from the Alexandria database"}, "values": {"sites": {"Au1": {"isomer_shift_mm_per_s": null, "quadrupole_splitting_mm_per_s": 1.21, "Vzz_1e21_V_per_m2": 11.4, "asymmetry": 0, "Vzz_axis": "along c"}, "Au2": {"isomer_shift_mm_per_s": null, "quadrupole_splitting_mm_per_s": 0.07, "Vzz_1e21_V_per_m2": 0.62, "asymmetry": 0, "Vzz_axis": "along c"}}}, "ground_state": {"method": "r²SCAN", "program": "dft", "energy_above_hull_meV_per_atom": 50, "magnetic_order": "none"}, "notes_on_the_results": {"notes": ["The parameters are for atoms at rest. Velocities are for the γ ray of 77.3 keV. The splitting has the sign of eQVzz, for the ground level's tabulated quadrupole moment Q of +547 mb (Stone, IAEA, INDC(NDS)-0833, 2021). A site's number counts its element's sites in the structure's order.", "At Au1 the isomer shift comes out as +6.90 mm/s.", "At Au2 the isomer shift comes out as +6.38 mm/s.", "At Au2, a coarser mesh of k-points changes the quadrupole splitting by 0.01 mm/s.", "By Löwdin's projections in the DFT code, Au1's d orbitals hold 9.72 electrons, and dxy + dx²−y² − (dxz + dyz)/2 − dz² is +0.01, with z along the axis of Vzz; Au2's d orbitals hold 9.71 electrons, and dxy + dx²−y² − (dxz + dyz)/2 − dz² is 0.00, with z along the axis of Vzz. These counts move charge from anions to cations, so they compare only between sites with like neighbours, and to about 0.03 electron. A positive imbalance makes Vzz more positive, but uneven p orbitals, which aren't counted, often outweigh it.", "The isomer shift is against a source in Pt, from the density at the nucleus by a straight line that is fitted to the measured shifts of 12 sites. It misses those by nearly a fifth of their range, so the shift isn't given as a value."]}, "run_times": {"this_property": ["r²SCAN single point with electric field gradients (8 atoms, 2,048 k-points): 1.8 min on 4 vCPUs (Intel Xeon).", "r²SCAN single point with electric field gradients on a coarser k-mesh as a check (8 atoms, 972 k-points): 78 s on 4 vCPUs (Intel Xeon).", "r²SCAN single point (8 atoms, 512 k-points): 24 s on 4 vCPUs (AMD EPYC).", "Together these used 14 vCPU-minutes."]}}